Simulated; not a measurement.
{"formula": "Fe2Ni", "space_group": "Cmcm", "property": "orbital make-up of the electronic states", "method": {"name": "r²SCAN, with Löwdin's projections of the states", "program": "our DFT code", "known_error": "In our tests on 61 crystals, our DFT code and VASP agreed within 0.05 eV on a centre and 1 point on a share nine times in ten, but another choice of orbitals often changes a share by 10 to 60% of itself, and typically moves a centre by 0.1 eV, or by 0.3 for an early metal's d and 0.7 for a metal's p."}, "notes": ["Our DFT code projects the states on free atoms' orbitals, made orthogonal by Löwdin's method, and our own script averages over energy, so counts and shares are approximate.", "A shell's centre is the mean energy of the middle 80% of its filled states, over all its element's atoms, and its marks are the means around their 10% and 90% points. Its count includes its share of the bonds, so a formally empty shell has one too.", "Energies are from the Fermi level, and states are counted down to −12 eV. A shell may have gaps between its marks, so its centre is a mean and needn't be a level. Weight in a distant band can pull a mark far out, and the centre too.", "Densities of states are of both spins, and are converged to about 5%, except beside narrow peaks and in dips. Those at the Fermi level are averaged over about 0.1 eV, so beside a steep edge they take in its tail.", "The rest of the states lies in shells that aren't named, such as most elements' outer s, or in no orbital, as between the atoms. Most metals' empty p shells aren't projected on, so their neighbours' counts and shares take in part of that weight.", "The remaining notes are on the crystal's structure and ground state.", "r²SCAN puts the magnetic metals Cr, Fe and Co too low in energy beside many of their compounds, so one that has been made can seem unstable, most of all where that element is among its competing phases.", "r²SCAN can give a metal moments that are too large, or that the real one lacks, and can choose the wrong order."], "values": {"filled_shells": {"Fe 3d": {"electrons_per_atom": 6.7, "centre_eV": -3.07, "lower_mark_eV": -5.1, "upper_mark_eV": -1.1}, "Ni 3d": {"electrons_per_atom": 8.8, "centre_eV": -2.77, "lower_mark_eV": -4.6, "upper_mark_eV": -1.4}}, "states_at_the_fermi_level_per_eV_per_atom": 0.73, "mean_states_per_eV_per_atom_in_ranges_from_the_fermi_level": {"−1.5 to 0 eV": 0.74, "−0.3 to 0 eV": 0.74, "0 to 0.3 eV": 0.82, "0 to 1.5 eV": 0.91}, "shares_at_the_fermi_level_percent": {"Fe 3d": 54, "Ni 3d": 29, "the rest": 18}, "states_at_the_fermi_level_per_eV_per_atom_of_its_element": {"Fe 3d": 0.59, "Ni 3d": 0.63}}, "structure": {"cell": {"a": 2.683, "b": 12.537, "c": 4.132}, "sites": [["Fe", "4c", 0, 0.0774, 0.25], ["Fe", "4c", 0, 0.745, 0.25], ["Ni", "4c", 0, 0.4077, 0.25]], "relaxed_in": "r²SCAN", "starting_structure": "a calculated one from the Alexandria database"}, "ground_state": {"method": "r²SCAN", "program": "our DFT code", "energy_above_hull_meV_per_atom": 61, "magnetic_order": "ferromagnetic"}, "notes_on_the_results": {"notes": ["Within 1.5 eV of the Fermi level the density of states, per eV and atom and averaged over about 0.1 eV, is highest (1.52) at the lower end of that range. Within 1.5 eV of the Fermi level it is lowest (0.40) at −0.85 eV.", "The remaining notes are on the crystal's structure and ground state.", "Another structure of this formula, one from Alexandria in space group Cmcm too, with much the same sites, lies 24 meV per atom below the crystal."]}, "run_times": {"this_property": ["Our DFT code, r²SCAN single point with density of states (6 atoms, 1,521 k-points, 10,000-point k-mesh for the density of states, spin-polarised): 1.9 min on 16 vCPUs (Intel Xeon)."]}}